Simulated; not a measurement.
{"formula": "MnAu5Al2", "space_group": "Pbam", "property": "altermagnetism and spin splitting", "method": {"name": "r²SCAN", "program": "dft", "known_error": "Its classing of a given order agreed with a second analysis for all 137 antiferromagnets in our tests, so it is as sure as the calculated order and structure."}, "notes": ["In the calculated order, spins are parallel out to 4.35 Å, and opposed in all of the Mn–Mn pairs at 5.56 Å and in half at 6.14 Å. The real crystal's pattern can be another.", "The values leave out spin–orbit coupling.", "The remaining notes are on the crystal's structure and ground state.", "r²SCAN can give a metal moments that are too large, or that the real one lacks, and can choose the wrong order."], "caution": "The crystal's structure or ground state is in some doubt; see the notes after the results.", "values": {"is_altermagnet": false, "largest_spin_moment_within_a_sphere_μB": 4.07, "best_other_order_less_best_altermagnet_meV_per_magnetic_atom": -64}, "structure": {"cell": {"a": 5.561, "b": 10.958, "c": 4.349}, "sites": [["Mn", "2a", 0, 0, 0], ["Au", "2c", 0, 0.5, 0], ["Au", "4g", 0.1347, 0.2351, 0], ["Au", "4h", 0.1894, 0.8888, 0.5], ["Al", "4h", 0.1805, 0.6292, 0.5]], "relaxed_in": "r²SCAN", "starting_structure": "a calculated one from the Alexandria database"}, "ground_state": {"method": "r²SCAN", "program": "dft", "energy_above_hull_meV_per_atom": 66, "magnetic_order": "antiferromagnetic"}, "notes_on_the_results": {"notes": ["It isn't an altermagnet, since a translation takes one spin's atoms to the other's, which makes the two spins' bands the same at every k-point. Of the orders that were searched, the best altermagnet lies 64 meV per Mn higher.", "The remaining notes are on the crystal's structure and ground state.", "In its magnetic order, a distortion shifts atoms by up to 0.02 Å, which is averaged out in the structure that is given."]}}